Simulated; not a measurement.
{"formula": "CaFe2Ti2(PO4)6", "space_group": "R3", "property": "magnetic ground state among collinear orders", "method": {"name": "r²SCAN+U (U = 2.5 eV on Fe and 1.4 eV on Ti)", "program": "dft", "known_error": "On oxides and halides with a U in our tests, it told rightly whether a magnet has a net moment or is an antiferromagnet in 158 of 184, missed measured ordered moments by 0.3 μB on average, and gave an order to 10 of 11 that really have none. Its competing phases and elements may have used any of our builds. Put on one zero, their energies agreed within 0.13 meV per atom in nine of ten, but about one magnetic run in fifty ended in another state."}, "notes": ["The moments are spins alone, and a site's is that within a sphere whose radius is about 0.4 of its atom's shortest bond.", "A label such as Fe1 counts that element's sites, in the structure's order.", "In our tests on oxides, the gap in r²SCAN with a U missed measured ones by 0.5 eV on average, and was about as often too wide as too narrow."], "caution": "Some of these results are doubtful; see the notes after them.", "values": {"magnetic_order": "ferromagnetic", "kind_of_order_is_decided_in_this_method": false, "net_moment_μB_per_formula_unit": 8.0, "magnetisation_T": 0.21, "site_moments_μB": {"Fe1": 4.0, "Fe2": 3.44, "O7": -0.04}, "list_of_orders": [{"order": "parallel spins", "energy_meV_per_magnetic_atom": 0}, {"order": "spins opposed in half of the Fe1–Fe2 pairs at 6.04 Å", "energy_meV_per_magnetic_atom": 0.6}, {"order": "spins opposed in 1/6 of the Fe1–Fe2 pairs at 6.04 Å", "energy_meV_per_magnetic_atom": 4.7}, {"order": "spins opposed in 1/3 of the Fe1–Fe2 pairs at 6.04 Å", "energy_meV_per_magnetic_atom": 9.4}, {"order": "spins opposed in all of the Fe1–Fe2 pairs at 6.04 Å", "energy_meV_per_magnetic_atom": 25}]}, "structure": {"cell": {"a": 8.273, "c": 22.185}, "sites": [["Ca", "3a", 0, 0, -0.0003], ["Fe", "3a", 0, 0, 0.1473], ["Fe", "3a", 0, 0, 0.6473], ["Ti", "3a", 0, 0, 0.3537], ["Ti", "3a", 0, 0, 0.853], ["P", "9b", 0.0037, 0.2852, 0.747], ["P", "9b", 0.0427, 0.6637, 0.918], ["O", "9b", 0.0192, 0.8102, 0.1919], ["O", "9b", -0.0271, 0.805, 0.9133], ["O", "9b", 0.0846, 0.219, 0.6955], ["O", "9b", 0.0825, 0.2246, 0.4004], ["O", "9b", 0.144, 0.4756, 0.4733], ["O", "9b", 0.1872, 0.7385, 0.969], ["O", "9b", 0.2022, 0.7494, 0.2633], ["O", "9b", 0.1447, 0.4937, 0.7503]], "relaxed_in": "r²SCAN+U (U = 2.5 eV on Fe and 1.4 eV on Ti)", "starting_structure": "a calculated one from the Materials Project"}, "ground_state": {"method": "r²SCAN+U", "program": "dft", "energy_above_hull_meV_per_atom": 53}, "notes_on_the_results": {"notes": ["By their coarse meshes of k-points, the list's energies can be several meV off.", "The crystal's relaxation moved far from the starting structure.", "The magnetic order is undecided, since the lowest states are too close to rank with confidence. One of them has opposed spins and no net moment, and the values are for another.", "No state is clearly lower than this one, of those found from ten collinear starts. The list's distances and energies, per Fe, are from rougher runs with fewer k-points, on the structure relaxed from parallel spins. With the two compared states relaxed and with the full k-points, the best other state lies 0.1 meV per Fe lower. That is so slight that parallel spins are shown by convention. The best other state turns over less often than the simplest orders do, as with two layers up and two down, or unevenly, as with one spin in four. Against parallel spins, the lowest of the simplest lies at +7.7 meV per Fe with the full k-points. In the rougher runs, an opposed order at +0.6 meV per Fe has a gap in r²SCAN+U that is 0.05 eV wider than parallel spins'. The list leaves out further states, from +8.9 up.", "The electrons with a U may settle in several states, and this is the lowest that a search found in this cell."]}}